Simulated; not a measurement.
{"material": "Hf0.5Zr0.5O2 with Be on 6.25% of the cation sites and compensating vacancies on 3.12% of the O sites, stress-free", "series": ["Hf0.5Zr0.5O2 with 2 X on cation sites and 2 anion vacancies, in a cell of 32 formula units, stress-free: the element X changes", "Hf0.5Zr0.5O2 with n Be on cation sites and n anion vacancies, in a cell of 32 formula units, stress-free: the number n changes", "Fluorite oxides with 2 Be on cation sites and 2 anion vacancies, in a cell of 32 formula units, stress-free: the host changes"], "method": "Plane-wave PAW DFT in our DFT code, with static nuclei, in a neutral periodic cell of 32 formula units, Hf15Zr15Be2O62. Structures were searched with the learned potential PET-MAD, which also proposed the steps, and relaxed on r²SCAN+rVV10's forces at the k-point (¼, ¼, ¼). Values in r²SCAN, PBEsol and LDA are each relaxed again in that functional, on its own lattice, and HSE06's are single points on the r²SCAN+rVV10 structures. Energies, gaps and charges are taken on four k-points that include Γ, after a search for lower electronic states, which also tries spin in the main method, and in the others if the gap is narrow. A gap is between the last filled and the first empty level there, a defect's included. The smooth cutoff is centred at 570 eV, or 510 eV in HSE06. The cell's edges are free and its angles held, but for the monoclinic phase's own. The polar phase's long axis is a, its polar and spacer layers alternate along b, and its polar axis is c. Space groups are those of the pure oxides. Each phase was tested for a plateau by relaxing its atoms further, towards 0.001 eV/Å, and then its cell if they moved, and any fall of over 0.5 meV per formula unit was kept. The cations are in one fixed quasi-random arrangement. Coordinations are Hoppe's effective ones, with their weighted bond lengths. PET-MAD tried each compensating vacancy or guest anion on each site in turn, separately in each stress-free phase. With several such vacancies that reaches only a few of their arrangements, so a phase's lowest one may lie several to tens of meV per formula unit under the one that is given. The search for the tetragonal phase leans against forms in which Hf and Zr lose their eighth bond, and of two searches for a sevenfold phase, one that keeps it whole is preferred to one that half collapses. Two cells' levels are lined up by the mean electrostatic potential at their O atoms. There is no vibrational, surface or interface energy.", "known_errors": ["The checks against measurements give mean differences, for r²SCAN+rVV10 unless another method is named. Our marks were set beforehand. A value's is in brackets, and changes between compositions or stresses have to be within 50% of their size, with 80% going the right way.", "The polar phase's lattice constants, against measured ones of HfO2 with Ce, Y or Zr and of ZrO2: 0.6% off on 16 values (mark 1%). This met our marks.", "The HSE06 gap, against a film of Hf0.5Zr0.5O2: 6% too high on 1 value (mark 10%). This met our marks.", "The tetragonal phase's energy over the monoclinic's at 0 K, against the heats of that change in hot HfO2 and ZrO2: 28% too high on 2 values (mark 30%); the change is 98% off. This missed our marks.", "Whether the dopants with which one lab found a high remanent polarisation (Y, La, Sr, Ba, Nd, Sm and Er) favour polar over monoclinic HfO2, at 6.25%, more than those with a low one (Al, Ga, In, Mg, Co and Ni): 42 of 42 pairs go the right way. This met our marks. The order within either group wasn't tested.", "Which way HfO2's phases move with more Y, Sr, Ba, Mg or Ce, against experiment: 5 of 6 go the right way. This met our marks. The wrong one is Mg's.", "Other dopants weren't checked, nor the effects of vacancies or strain.", "VASP's r²SCAN+rVV10 differs by 6% on 23 energies (of 36 meV per formula unit on average).", "In undoped crystals, on 33 energies (of 47 meV per formula unit on average), the differences from the RPA are 6% for r²SCAN+rVV10, 33% for r²SCAN, 13% for PBEsol, 35% for LDA and 50% for HSE06.", "A doped cell's stress-free phases are searched twice, the second time harder. So a lower form may remain.", "Another quasi-random arrangement of the dopants changed 84 energies between phases by 24% on average, and 28 meV per formula unit at most."], "energy_over_the_polar_phase_meV_per_formula_unit": {"monoclinic (P2₁/c)": {"r²SCAN+rVV10": -35.4, "r²SCAN": -50.6, "PBEsol": -50.5, "LDA": -38.4, "HSE06": -63.6, "methods_agree_on_the_sign": "yes"}, "antipolar orthorhombic (Pbca)": {"r²SCAN+rVV10": 2.5, "r²SCAN": 6.4, "PBEsol": 6.1, "LDA": 5.7, "HSE06": 9.2, "methods_agree_on_the_sign": "yes"}, "tetragonal (P4₂/nmc)": {"r²SCAN+rVV10": -11.6, "r²SCAN": -13.7, "PBEsol": -11.9, "LDA": -25.3, "HSE06": -4.8, "methods_agree_on_the_sign": "yes"}}, "lowest_of_these": {"r²SCAN+rVV10": "monoclinic", "r²SCAN": "monoclinic", "PBEsol": "monoclinic", "LDA": "monoclinic", "HSE06": "monoclinic"}, "r²SCAN+rVV10_over_the_polar_phase_in_two_other_quasi_random_arrangements_searched_once_meV_per_formula_unit": [{"monoclinic": -22.0, "antipolar": -20.3, "tetragonal": 4.3}, {"monoclinic": -33.2, "antipolar": 12.0, "tetragonal": -22.7}], "changes": {"from": "Hf0.5Zr0.5O2, stress-free", "the monoclinic (P2₁/c) phase's energy over the polar phase's, in meV per formula unit": {"r²SCAN+rVV10": 3.5, "r²SCAN": 5.1, "PBEsol": 5.9, "LDA": 5.8, "HSE06": 2.0, "methods_agree_on_the_sign": "too close to tell"}, "the antipolar orthorhombic (Pbca) phase's energy over the polar phase's, in meV per formula unit": {"r²SCAN+rVV10": 19.3, "r²SCAN": 19.4, "PBEsol": 20.1, "LDA": 21.6, "HSE06": 19.7, "methods_agree_on_the_sign": "yes"}, "the tetragonal (P4₂/nmc) phase's energy over the polar phase's, in meV per formula unit": {"r²SCAN+rVV10": -65.5, "r²SCAN": -70.1, "PBEsol": -62.4, "LDA": -64.5, "HSE06": -59.0, "methods_agree_on_the_sign": "yes"}, "the polar phase's gap, in eV": {"r²SCAN+rVV10": -0.17, "r²SCAN": -0.14, "PBEsol": -0.11, "LDA": -0.14, "HSE06": -0.15, "methods_agree_on_the_sign": "yes"}, "the polar phase's last filled and first empty levels, in eV": {"HSE06": [0.04, -0.1]}}, "phases": {"polar orthorhombic (Pca2₁)": {"search": "PET-MAD relaxed 171 starts, of which 161 kept this phase, and r²SCAN+rVV10 refined 14.", "r²SCAN+rVV10": {"a_b_c_A": [5.239, 5.037, 5.081], "volume_per_cation_site_A3": 33.52, "by_element": {"Be": {"coordination": 3.4, "bond_A": 1.609, "bader_charge_e": 1.76}, "Hf": {"coordination": 6.5, "bond_A": 2.118, "bader_charge_e": 2.72}, "Zr": {"coordination": 6.5, "bond_A": 2.141, "bader_charge_e": 2.69}, "O": {"coordination": 3.1, "bond_A": 2.077, "bader_charge_e": -1.37}}, "mean_anion_shifts_from_fluorite_A": {"tetragonal_along_a": 0.322, "polar_along_c": 0.196, "antipolar_along_c": 0.226}, "rms_shift_from_the_pure_phase_A": 0.26}, "r²SCAN": {"a_b_c_A": [5.257, 5.048, 5.093]}, "PBEsol": {"a_b_c_A": [5.23, 5.032, 5.075]}, "LDA": {"a_b_c_A": [5.182, 4.995, 5.035]}, "gap_eV": {"r²SCAN+rVV10": 4.41, "r²SCAN": 4.44, "PBEsol": 3.92, "LDA": 3.91, "HSE06": 5.57}, "lowest_sites_found": [{"what": "anion vacancy", "bonded_sites": ["Be", "Hf", "Zr"], "nearest_dopant_A": 2.2, "nearest_vacancy_A": 3.0}, {"what": "anion vacancy", "bonded_sites": ["Be", "Hf", "Zr"], "nearest_dopant_A": 2.0, "nearest_vacancy_A": 3.0}]}, "monoclinic (P2₁/c)": {"search": "PET-MAD relaxed 171 starts, of which 171 kept this phase, and r²SCAN+rVV10 refined 11.", "r²SCAN+rVV10": {"a_b_c_A": [5.312, 5.13, 5.159], "angles_deg": [90.0, 90.0, 99.6], "volume_per_cation_site_A3": 34.65, "by_element": {"Be": {"coordination": 3.0, "bond_A": 1.56, "bader_charge_e": 1.76}, "Hf": {"coordination": 6.6, "bond_A": 2.123, "bader_charge_e": 2.72}, "Zr": {"coordination": 6.5, "bond_A": 2.131, "bader_charge_e": 2.68}, "O": {"coordination": 3.1, "bond_A": 2.074, "bader_charge_e": -1.36}}}, "r²SCAN": {"a_b_c_A": [5.331, 5.145, 5.167], "angles_deg": [90.0, 90.0, 99.7]}, "PBEsol": {"a_b_c_A": [5.305, 5.125, 5.157], "angles_deg": [90.0, 90.0, 99.8]}, "LDA": {"a_b_c_A": [5.256, 5.082, 5.12], "angles_deg": [90.0, 90.0, 99.8]}, "gap_eV": {"r²SCAN+rVV10": 4.19, "r²SCAN": 4.26, "PBEsol": 3.75, "LDA": 3.71, "HSE06": 5.34}, "last_filled_and_first_empty_levels'_shifts_from_the_polar_phase_eV": {"HSE06": [0.01, -0.22]}, "lowest_sites_found": [{"what": "anion vacancy", "bonded_sites": ["Be", "Hf", "Zr"], "nearest_dopant_A": 2.1, "nearest_vacancy_A": 2.8}, {"what": "anion vacancy", "bonded_sites": ["Be", "Hf", "Zr"], "nearest_dopant_A": 2.0, "nearest_vacancy_A": 2.8}]}, "antipolar orthorhombic (Pbca)": {"search": "PET-MAD relaxed 171 starts, of which 171 kept this phase, and r²SCAN+rVV10 refined 18.", "r²SCAN+rVV10": {"a_b_c_A": [5.206, 5.027, 5.083], "volume_per_cation_site_A3": 33.25, "by_element": {"Be": {"coordination": 3.0, "bond_A": 1.57, "bader_charge_e": 1.76}, "Hf": {"coordination": 6.8, "bond_A": 2.13, "bader_charge_e": 2.73}, "Zr": {"coordination": 6.5, "bond_A": 2.134, "bader_charge_e": 2.68}, "O": {"coordination": 3.1, "bond_A": 2.077, "bader_charge_e": -1.36}}}, "r²SCAN": {"a_b_c_A": [5.217, 5.042, 5.097]}, "PBEsol": {"a_b_c_A": [5.202, 5.023, 5.077]}, "LDA": {"a_b_c_A": [5.159, 4.983, 5.035]}, "gap_eV": {"r²SCAN+rVV10": 4.27, "r²SCAN": 4.3, "PBEsol": 3.79, "LDA": 3.78, "HSE06": 5.41}, "last_filled_and_first_empty_levels'_shifts_from_the_polar_phase_eV": {"HSE06": [-0.03, -0.2]}, "lowest_sites_found": [{"what": "anion vacancy", "bonded_sites": ["Be", "Zr", "Zr", "Zr"], "nearest_dopant_A": 2.2, "nearest_vacancy_A": 2.9}, {"what": "anion vacancy", "bonded_sites": ["Be", "Hf", "Zr"], "nearest_dopant_A": 2.0, "nearest_vacancy_A": 2.9}]}, "tetragonal (P4₂/nmc)": {"search": "PET-MAD relaxed 171 starts, of which 169 kept this phase, and r²SCAN+rVV10 refined 17.", "r²SCAN+rVV10": {"a_b_c_A": [5.156, 5.062, 5.049], "volume_per_cation_site_A3": 32.94, "by_element": {"Be": {"coordination": 4.0, "bond_A": 1.681, "bader_charge_e": 1.77}, "Hf": {"coordination": 6.4, "bond_A": 2.126, "bader_charge_e": 2.73}, "Zr": {"coordination": 6.7, "bond_A": 2.145, "bader_charge_e": 2.69}, "O": {"coordination": 3.1, "bond_A": 2.085, "bader_charge_e": -1.37}}, "rms_shift_from_the_pure_phase_A": 0.25, "share_of_Hf_and_Zr_with_eight_bonds_of_those_that_vacancies_allow": 0.84}, "r²SCAN": {"a_b_c_A": [5.206, 5.085, 5.079]}, "PBEsol": {"a_b_c_A": [5.141, 5.055, 5.045]}, "LDA": {"a_b_c_A": [5.079, 5.014, 5.009]}, "gap_eV": {"r²SCAN+rVV10": 4.6, "r²SCAN": 4.43, "PBEsol": 4.08, "LDA": 4.03, "HSE06": 5.75}, "last_filled_and_first_empty_levels'_shifts_from_the_polar_phase_eV": {"HSE06": [-0.09, 0.09]}, "lowest_sites_found": [{"what": "anion vacancy", "bonded_sites": ["Be", "Hf", "Zr", "Zr"], "nearest_dopant_A": 2.1, "nearest_vacancy_A": 5.7}, {"what": "anion vacancy", "bonded_sites": ["Be", "Hf", "Hf", "Zr"], "nearest_dopant_A": 2.1, "nearest_vacancy_A": 5.7}]}, "non-polar orthorhombic (Pbcn)": {"search": "PET-MAD relaxed 395 starts, of which 23 kept this phase, and r²SCAN+rVV10 refined 3.", "not_found": "In r²SCAN+rVV10 it relaxed to a structure nearer to the polar phase. It ended 0.27 Å rms from the pure polar phase, with 2 atoms over 0.7 Å from its sites, and 22% of the way to the tetragonal phase. That end lies at +12.5 meV per formula unit from the polar phase."}}, "r²SCAN+rVV10_structure_of_the_polar_phase": {"cell_A": [[10.478, 0.0, 0.0], [0.0, 10.075, 0.0], [0.0, 0.0, 10.161]], "fractional_positions": {"Be": "0.0987 0.0435 0.9849; 0.3015 0.4469 0.3308", "Hf": "0.0115 0.0083 0.4948; 0.9784 0.2434 0.7494; 0.0148 0.5013 0.4912; 0.9711 0.7227 0.2555; 0.2585 0.2417 0.5072; 0.2581 0.7323 0.4807; 0.4843 0.2484 0.2494; 0.4736 0.2462 0.7563; 0.5049 0.5145 0.9955; 0.5186 0.5113 0.5025; 0.4755 0.7375 0.2439; 0.7307 0.0157 0.7451; 0.7603 0.2418 0.9966; 0.7656 0.2393 0.4921; 0.7441 0.7461 0.0090", "Zr": "0.9803 0.2296 0.2355; 0.0141 0.5160 0.9968; 0.9866 0.7397 0.7305; 0.2511 0.0123 0.2618; 0.2335 0.0063 0.7522; 0.2464 0.2705 0.0236; 0.2305 0.5122 0.7392; 0.2546 0.7428 0.9962; 0.5027 0.0149 0.9961; 0.5148 0.0097 0.4976; 0.4772 0.7439 0.7431; 0.7341 0.0112 0.2361; 0.7277 0.5009 0.2479; 0.7381 0.5029 0.7575; 0.7580 0.7463 0.5011", "O": "0.1315 0.0987 0.1251; 0.1162 0.1443 0.3749; 0.1324 0.1408 0.6277; 0.1043 0.1593 0.8849; 0.0706 0.3645 0.1233; 0.1858 0.4096 0.4297; 0.0663 0.4051 0.6655; 0.1782 0.4212 0.9141; 0.0998 0.6835 0.1093; 0.1042 0.6426 0.3750; 0.1318 0.6450 0.6150; 0.1109 0.6484 0.8622; 0.1654 0.8987 0.4054; 0.0646 0.9098 0.6680; 0.1529 0.9133 0.9267; 0.3856 0.1173 0.1309; 0.3677 0.1155 0.3836; 0.3839 0.1090 0.6299; 0.3504 0.1160 0.8822; 0.3120 0.3505 0.2005; 0.4212 0.3539 0.4231; 0.3157 0.3441 0.6753; 0.4184 0.3470 0.9341; 0.3846 0.6267 0.1066; 0.3620 0.5957 0.3630; 0.3807 0.6114 0.6130; 0.3598 0.6109 0.8640; 0.3101 0.8522 0.1646; 0.4161 0.8494 0.4092; 0.3105 0.8455 0.6605; 0.4142 0.8569 0.9078; 0.6276 0.1477 0.1198; 0.6148 0.1449 0.3695; 0.6320 0.1473 0.6200; 0.6031 0.1437 0.8722; 0.5594 0.4131 0.1735; 0.6737 0.4043 0.4244; 0.5641 0.4117 0.6837; 0.6717 0.4124 0.9293; 0.6285 0.6425 0.1288; 0.6078 0.6473 0.3768; 0.6357 0.6408 0.6286; 0.6058 0.6508 0.8783; 0.5711 0.8992 0.1619; 0.6753 0.9079 0.4181; 0.5678 0.9069 0.6682; 0.6866 0.9134 0.9220; 0.8735 0.1088 0.1160; 0.8643 0.0997 0.3691; 0.8833 0.1099 0.6167; 0.8474 0.1294 0.8584; 0.8135 0.3398 0.1715; 0.9285 0.3414 0.4096; 0.8139 0.3470 0.6594; 0.9087 0.3773 0.8958; 0.8719 0.5936 0.1282; 0.8566 0.6049 0.3757; 0.8854 0.6048 0.6226; 0.8632 0.6544 0.8796; 0.8359 0.8471 0.1623; 0.9238 0.8428 0.4228; 0.8186 0.8487 0.6764"}}, "notes_on_the_results": {"doubts": ["Of the Hf and Zr that could have eight bonds in the tetragonal cell, fewer keep them in r²SCAN (40%) than in r²SCAN+rVV10 (84%). So that cell has distorted there, and part of the difference between the functionals is one of structure."]}, "run_times": ["one phase's search with PET-MAD, and its r²SCAN+rVV10 relaxations in our DFT code, 20 runs (94 atoms): 537 to 5,365 s each on 8 vCPUs (AMD EPYC).", "tighter r²SCAN+rVV10 relaxations of the phases in our DFT code, 12 runs (94 atoms): 74 to 269 s each on 8 vCPUs (AMD EPYC, Intel Xeon).", "r²SCAN+rVV10 single points in our DFT code, with a search for lower electronic states and Bader charges (94 atoms): 963 s on 16 vCPUs (AMD EPYC).", "the phases, bands and saddle relaxed again in r²SCAN, in our DFT code, with steps from PET-MAD (94 atoms): 1,007 s on 8 vCPUs (AMD EPYC).", "tighter r²SCAN relaxations of the phases in our DFT code (94 atoms): 429 s on 8 vCPUs (Intel Xeon).", "r²SCAN single points in our DFT code, with a search for lower electronic states (94 atoms): 292 s on 16 vCPUs (AMD EPYC).", "the phases, bands and saddle relaxed again in PBEsol, in our DFT code, with steps from PET-MAD (94 atoms): 661 s on 8 vCPUs (AMD EPYC).", "tighter PBEsol relaxations of the phases in our DFT code (94 atoms): 192 s on 8 vCPUs (Intel Xeon).", "PBEsol single points in our DFT code, with a search for lower electronic states (94 atoms): 75 s on 16 vCPUs (AMD EPYC).", "the phases, bands and saddle relaxed again in LDA, in our DFT code, with steps from PET-MAD (94 atoms): 920 s on 8 vCPUs (AMD EPYC).", "tighter LDA relaxations of the phases in our DFT code (94 atoms): 359 s on 8 vCPUs (Intel Xeon).", "LDA single points in our DFT code, with a search for lower electronic states (94 atoms): 77 s on 16 vCPUs (AMD EPYC).", "HSE06 single points in our DFT code, with a search for lower electronic states (94 atoms): 54 s on one H200.", "r²SCAN+rVV10 single points in our DFT code, with a search for lower electronic states, 2 runs (94 atoms): 134 to 167 s each on 16 vCPUs (AMD EPYC)."]}